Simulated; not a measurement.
{"formula": "Y4Zr3O12", "space_group": "P-1", "property": "Seebeck coefficient against doping and temperature", "of": {"carriers": "electrons"}, "method": {"name": "Boltzmann equation at a constant relaxation time, on HSE06's bands with spin–orbit coupling, as our own script fitted them to its levels and r²SCAN's", "program": "The DFT code and BoltzTraP2 26.3.1"}, "notes": ["BoltzTraP2 interpolated the bands from 298 k-points that symmetry leaves distinct, and misses further points near the edges by about 1 meV.", "Each mass is that of one parabolic band with as many electrons and the same conductivity or Seebeck coefficient.", "The values without an axis are for grains of all orientations side by side. In so low a symmetry the axes are the conductivity's principal ones, which are found anew at each doping and temperature.", "While one sign of carrier conducts, the coefficient depends on how the relaxation time changes with energy, and not on its length. The second set of values has scattering in proportion to the density of states, which in doped crystals missed measurements by more, nearly always falling short, and sometimes had the wrong sign.", "The highest power factor is sought among the dopings of 10¹⁷ to 10²¹ per cm³ that give the coefficient the carriers' own sign, and leave the Fermi level within 0.5 eV of the gap.", "Doping only moves the Fermi level in the static crystal's bands, which is crude at 10²¹ per cm³. Phonon drag and polarons are left out, and whether the crystal can be so doped or so heated isn't calculated.", "The remaining notes are on the crystal's structure and ground state.", "The gap in r²SCAN is typically 20 to 30% too narrow, by our tests."], "caution": "Some of these results are doubtful; see the notes after them.", "structure": {"cell": {"a": 6.318, "b": 6.37, "c": 6.552, "alpha": 99.88, "beta": 98.48, "gamma": 99.61}, "sites": [["Y", "2i", 0.3027, 0.1345, 0.6097], ["Y", "2i", 0.3871, 0.6996, 0.8659], ["Zr", "1a", 0, 0, 0], ["Zr", "2i", 0.1518, 0.6025, 0.3301], ["O", "2i", 0.0224, 0.6788, 0.8823], ["O", "2i", 0.0787, 0.9126, 0.3046], ["O", "2i", 0.1716, 0.4303, 0.5746], ["O", "2i", 0.3138, 0.0662, 0.9406], ["O", "2i", 0.4114, 0.8115, 0.5657], ["O", "2i", 0.4137, 0.5837, 0.1795]], "relaxed_in": "r²SCAN", "starting_structure": "a calculated one from the Materials Project"}, "values": {"net_doping_per_cm3": [1e+18, 1e+19, 1e+20, 1e+21], "seebeck_coefficient_microvolt_per_K": {"300 K": [-581, -384, -198, -70], "600 K": [-680, -482, -287, -113], "900 K": [-727, -529, -332, -142]}, "seebeck_coefficient_with_scattering_by_density_of_states_microvolt_per_K": {"300 K": [-518, -322, -138, -12], "600 K": [-609, -411, -216, -49], "900 K": [-663, -465, -268, -85]}, "seebeck_coefficient_by_axis_microvolt_per_K": {"best conducting": {"300 K": [-583, -386, -200, -72], "600 K": [-682, -484, -290, -114], "900 K": [-728, -530, -332, -141]}, "second": {"300 K": [-578, -380, -193, -55], "600 K": [-666, -468, -273, -95], "900 K": [-712, -514, -317, -127]}, "third": {"300 K": [-590, -393, -208, -106], "600 K": [-714, -517, -323, -152], "900 K": [-765, -566, -369, -178]}}, "conductivity_over_relaxation_time_1e18_per_ohm_m_s": {"300 K": [0.017, 0.17, 1.6, 12], "600 K": [0.013, 0.13, 1.3, 10], "900 K": [0.0099, 0.099, 0.97, 7.9]}, "conductivity_over_relaxation_time_by_axis_1e18_per_ohm_m_s": {"best conducting": {"300 K": [0.024, 0.24, 2.4, 19], "600 K": [0.02, 0.2, 1.9, 15], "900 K": [0.015, 0.15, 1.5, 12]}, "second": {"300 K": [0.021, 0.21, 2.0, 14], "600 K": [0.015, 0.15, 1.5, 11], "900 K": [0.011, 0.11, 1.0, 8.0]}, "third": {"300 K": [0.0048, 0.048, 0.47, 4.4], "600 K": [0.0046, 0.046, 0.45, 4.3], "900 K": [0.0041, 0.041, 0.41, 3.8]}}, "fermi_level_above_the_conduction_band_bottom_eV": {"300 K": [-0.11, -0.05, 0.02, 0.15], "600 K": [-0.29, -0.17, -0.04, 0.12], "900 K": [-0.49, -0.31, -0.13, 0.08]}, "conductivity_mass_in_electron_masses": {"300 K": [1.7, 1.7, 1.7, 2.3], "600 K": [2.1, 2.1, 2.2, 2.8], "900 K": [2.8, 2.8, 2.9, 3.5]}, "seebeck_mass_in_electron_masses": {"300 K": [2.0, 2.0, 2.0, 2.4], "600 K": [2.1, 2.1, 2.1, 2.1], "900 K": [2.0, 2.0, 2.0, 1.9]}, "highest_power_factor_over_relaxation_time_1e10_W_per_m_K2_s": {"300 K": 7.1, "600 K": 15, "900 K": 17}, "doping_at_that_power_factor_per_cm3": {"300 K": 3e+20, "600 K": 5e+20, "900 K": 6e+20}, "seebeck_coefficient_at_that_power_factor_microvolt_per_K": {"300 K": -120, "600 K": -167, "900 K": -185}, "gap_of_these_bands_eV": 5.83}, "ground_state": {"method": "r²SCAN", "program": "dft", "energy_above_hull_meV_per_atom": 0, "magnetic_order": "none"}, "notes_on_the_results": {"notes": ["The bands are r²SCAN's, corrected by a fit to HSE06's own levels at 40 k-points. Near the edges the fit misses a point that is left out of it by about 3 meV, on average.", "The bands have a gap of 5.83 eV, against a gap of 4.71 eV in r²SCAN with spin–orbit coupling.", "Within 0.3 eV of their bottom, the conduction bands have minima at the zone-boundary point k = (0.5, 0, 0) (one valley) and at the zone-boundary point k = (0.5, −0.5, 0.5) (one valley, 0.12 eV higher). Here k is in the reciprocal axes of the conventional cell. Valleys with a barrier of under 15 meV between them count as one."], "on_the_method": {"known_error": "In our only tests with gaps over 1 eV in r²SCAN, on three oxides and TiCoSb, whose gaps reach 2.2 eV, it fell short of all 14 measured coefficients, typically by a third."}}, "run_times": {"this_property": ["r²SCAN+SOC single point with band energies, 6 runs (19 atoms, 48 k-points): from 18 s (bands at 10 k-points) to 48 s (bands at 86 k-points) on 16 vCPUs (AMD EPYC), summing to 3.6 min.", "Gaussian-process model of a hybrid's correction to the bands, 3 runs: 2 to 3 s each on 4 vCPUs (AMD EPYC), summing to 7 s.", "HSE06+SOC single point with band energies, 3 runs (19 atoms, 18 k-points, light settings): from 1.9 min (bands at 9 k-points) to 2.5 min (bands at 12 k-points) on 16 vCPUs (AMD EPYC), summing to 6.6 min.", "BoltzTraP2, band interpolation and Boltzmann transport (19 atoms, 19 bands, 298 irreducible k-points): 4 s on 4 vCPUs (AMD EPYC).", "BoltzTraP2, band interpolation and search for valleys (19 atoms, 19 bands, 298 irreducible k-points): 2 s on 4 vCPUs (AMD EPYC).", "Together these used 2.7 vCPU-hours."]}}